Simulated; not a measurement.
{"formula": "YRh", "space_group": "Pm-3m", "property": "relaxed structure and ground state", "method": {"name": "rev-vdW-DF2", "program": "VASP 6.6.1", "in_general": "The crystal is relaxed with density functional theory in VASP, a plane-wave PAW code, using rev-vdW-DF2, a nonlocal van der Waals functional, with spin. DFT starts from a learned potential's guess (PET-MAD or PET-OMat) where that lies near the starting structure, and from the starting structure too where the guess goes far. A few collinear magnetic orders are tried wherever a moment survives, and the relaxation keeps the starting symmetry unless such an order lowers it. All this is at 0 K, for perfectly ordered crystals, without zero-point energy, spin–orbit coupling or a Hubbard U. VASP gives the energies, forces and stresses, and our own optimiser moves the atoms and the cell, with the stress corrected for the finite cutoff."}, "values": {"volume_Å3_per_atom": 19.79, "density_g_per_cm3": 8.05, "formation_energy_eV_per_atom": -0.863, "band_gap_eV": 0.0, "magnetic_order": "none"}, "structure": {"cell": {"a": 3.408}, "sites": [["Y", "1a", 0, 0, 0], ["Rh", "1b", 0.5, 0.5, 0.5]], "relaxed_in": "rev-vdW-DF2", "starting_structure": "a measured one from the Crystallography Open Database", "before_relaxation": {"space_group": "Pm-3m", "cell": {"a": 3.407}, "sites": [["Y", "1a", 0, 0, 0], ["Rh", "1b", 0.5, 0.5, 0.5]]}}, "measured": ["Measured at an unlisted temperature: a = 3.407 Å (Dwight et al., Acta Crystallographica 18, 835, 1965; COD 2310893). The relaxed volume is 0.1% larger."], "notes_on_the_results": {"notes": ["Relaxed YRh: space group Pm-3m, 2 atoms in the primitive cell, 19.79 Å³ per atom, 8.05 g/cm³", "Neighbours: Y has 8 Rh at 2.95 Å and 6 Y at 3.41 Å. Rh has 8 Y at 2.95 Å and 6 Rh at 3.41 Å.", "Formation energy: −0.863 eV per atom, from hcp Y (space group P6_3/mmc) and fcc Rh (space group Fm-3m).", "Magnetism: no moments. No lower state came from starting with parallel spins.", "Band gap (rev-vdW-DF2): none, so it is a metal. The density of states at the Fermi level, averaged over about 0.1 eV, is 0.49 per eV per atom."]}, "run_times": {"this_calculation": ["VASP, rev-vdW-DF2 single point, 3 runs (2 atoms, light settings): from 14 s (11×11×11 k-mesh) to 33 s (11×11×11 k-mesh, spin-polarised) on 16 vCPUs, summing to 65 s.", "The learned potential PET-OMat, finite-difference Hessian to precondition DFT's relaxation, 2 runs (2 atoms): 11 s each on 4 vCPUs (Intel Xeon).", "VASP, rev-vdW-DF2 relaxation, 2 runs (2 atoms): 38 s (1,372 k-points, 2 steps) and 81 s (2,916 k-points, 3 steps) on 16 vCPUs (AMD EPYC).", "VASP, rev-vdW-DF2 single point with band energies (2 atoms, 1,024 k-points, bands at 118 k-points): 26 s on 16 vCPUs (AMD EPYC).", "Together these used 57 vCPU-minutes."]}}